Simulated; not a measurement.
{"formula": "MgAl10O16", "space_group": "R3m", "property": "band gap", "method": {"name": "HSE06, without phonons or spin–orbit coupling, but for the values that name the coupling", "program": "dft"}, "notes": ["Whether the gap is direct is left open, since the calculated cell is nearly 2 copies of a smaller one, whose bands it folds together."], "structure": {"cell": {"a": 5.659, "c": 27.114}, "sites": [["Mg", "3a", 0, 0, 0.0002], ["Al", "3a", 0, 0, 0.1186], ["Al", "3a", 0, 0, 0.3121], ["Al", "3a", 0, 0, 0.5], ["Al", "3a", 0, 0, 0.6207], ["Al", "9b", 0.1613, 0.8387, 0.8894], ["Al", "9b", 0.168, 0.832, 0.3964], ["O", "3a", 0, 0, 0.1873], ["O", "3a", 0, 0, 0.4344], ["O", "3a", 0, 0, 0.6873], ["O", "3a", 0, 0, 0.9275], ["O", "9b", 0.1542, 0.8458, 0.2675], ["O", "9b", 0.1654, 0.8346, 0.7625], ["O", "9b", 0.1659, 0.8341, 0.5237], ["O", "9b", 0.1871, 0.8129, 0.0214]], "relaxed_in": "r²SCAN", "starting_structure": "a calculated one from the Materials Project"}, "values": {"band_gap_eV": 6.57, "gap_type": null, "least_direct_gap_eV": null, "band_gap_with_spin_orbit_eV": 6.57}, "ground_state": {"method": "r²SCAN", "program": "dft", "energy_above_hull_meV_per_atom": 29, "band_gap_eV": 5.54, "magnetic_order": "none"}, "notes_on_the_results": {"notes": ["Spin–orbit coupling doesn't change the gap in r²SCAN on this structure, and so is taken not to change HSE06's."], "on_the_method": {"known_error": "In our tests on 19 crystals other than halides to which it gave over 6 eV, HSE06 missed the measured gap, mostly an edge of absorption, by 0.65 eV on average, and was usually too narrow."}}, "run_times": {"this_property": ["HSE06 single point with band energies (27 atoms, 25 k-points, bands at 1 k-point): 31 s on 16 vCPUs (AMD EPYC).", "r²SCAN+SOC single point with band energies (27 atoms, 32 k-points, with a search for the band edges): 3.0 min on 16 vCPUs (AMD EPYC).", "Together these used 56 vCPU-minutes.", "Of these, the runs added for a study of the band edges with spin–orbit coupling used 48 vCPU-minutes."]}}